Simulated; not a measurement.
{"kind": "a ferroelectric domain wall in a random alloy", "material": "Al₀.₆₆₇Ga₀.₃₃₃N", "phase": "wurtzite (P6₃mc), whose non-polar parent has flat hexagonal layers. That phase is assumed, and needn't be the stable one, nor switch in practice", "condition": "on its own relaxed lattice", "wall": "180° wall on (21-30), an IDB* with a kink every 2½ cells, whose step moves those kinks", "method": "Plane-wave PAW DFT at 0 K, with no applied field and no zero-point energy, in the DFT code, whose builds are named with the runs below. The main method is r²SCAN+rVV10, on whose forces the structures were relaxed. The periodic cell has 216 sites and two walls, and is 28 Å long. It holds one random arrangement (number 1), with the guests spread evenly over the planes, and its lattice is the single domain's, relaxed in the host's shape. The wall's energy is the mean of four walls, from two cells in which the domains have changed places, so that the alloy's local preference for either domain cancels. One wall was then put at four places, 1.0 Å apart, which climbing elastic bands join. The learned potential PET-MAD proposed starts and steps. It relaxed 6 shaken copies of each single domain, 11 of each place of the wall and several starting paths for each band, and DFT tried the lowest. A copy of a single domain in which a row had reversed wasn't counted, though in a rich alloy one can be lower. The values in r²SCAN, PBEsol, LDA and HSE06 are single points on the main method's structures, stretched as each one's lattice of the pure host is, which tend to agree better than separate relaxations would. In a rich alloy the pure host's stretch leaves the other methods under stress. The DFT code's energies are on a shifted 2×2×1 k-mesh, at a cutoff of 540 eV (510 in HSE06). Its search for lower electronic states was on for each of those points, which were closed shells, without spin. Each step reverses only two columns, so its barrier goes by the few cations in those, and no mean is given.", "numerical_checks": "One arrangement in a small cell is only a sample. Along one series of AlScN the wall's energy strayed from a smooth trend by up to about 20%. Barriers hold only for the cell that is named, since in AlN eight lone defects' effects on one changed by 100% of their mean size, on average, in a cell of twice the area.", "series": ["The 180° wall on (21-30), an IDB* with a kink every 2½ cells, whose step moves those kinks, in AlN alloyed with Ga, in arrangement 1, changing the share of its Al that is replaced", "The 180° wall on (21-30), an IDB* with a kink every 2½ cells, whose step moves those kinks, in AlN with about 33% of its Al replaced, in arrangement 1, changing the guests"], "lab_check": "No measured barrier or binding energy was found, nor any directly measured wall energy, so those are unchecked. The main method met five of six marks on walls' structure and gap, which were set beforehand. At GaN's (10-10) wall one domain's Ga layers lie 7.5 pm along c from the other's N layers, against a measured 8 ± 1 (7% less), and the wall expands by 4.7 pm, against 0 ± 4, which is the miss (1.7% of the planes' spacing; Labat et al., doi:10.1021/acsnano.5b03857). That plane is lower than (11-20), as is seen. The gap there is unchanged within 0.4%, where luminescence suggests a fall of 0.55% (arXiv:1607.04036). That met its mark only barely, so small changes of a gap shouldn't be trusted. In GaN with 31% Sc, the steps between facing columns are 2% larger for the metals, and 15% smaller for N, than those imaged in a film that its authors modelled at that share (arXiv:2312.08645).", "wall_energy_mJ_per_m2": {"r²SCAN+rVV10": 340, "r²SCAN": 323, "PBEsol": 326, "LDA": 346, "HSE06": 323}, "agreement": "The methods agree on the sign of the wall's energy, and span 7% of the largest value.", "frame": "The wall lies in the xy plane, with the domain A above it and B below, and a step moves it upwards, so that B grows. From the non-polar parent, A's cations are shifted against its anions towards +x, and B's towards −x, and at a 90° wall both towards +z as well. A row is a line of atoms along x.", "steps": [{"band": 1, "cations_in_the_rows_that_reverse": {"Al": 2, "Ga": 2}, "barrier_upwards_and_downwards_eV": {"r²SCAN+rVV10": [1.021, 0.991], "r²SCAN": [1.022, 0.991], "PBEsol": [0.944, 0.917], "LDA": [0.982, 0.954], "HSE06": [1.013, 0.983]}}, {"band": 2, "cations_in_the_rows_that_reverse": {"Al": 2, "Ga": 2}, "barrier_upwards_and_downwards_eV": {"r²SCAN+rVV10": [1.021, 1.056], "r²SCAN": [1.023, 1.057], "PBEsol": [0.95, 0.979], "LDA": [0.99, 1.013], "HSE06": [1.017, 1.053]}}, {"band": 3, "cations_in_the_rows_that_reverse": {"Al": 3, "Ga": 1}, "barrier_upwards_and_downwards_eV": {"r²SCAN+rVV10": [1.21, 1.221], "r²SCAN": [1.213, 1.223], "PBEsol": [1.112, 1.123], "LDA": [1.15, 1.162], "HSE06": [1.196, 1.204]}}], "in_r²SCAN+rVV10": {"lattice_Å": {"a": 3.126, "c": 5.049}, "shift_between_the_domains_as_a_share_of_the_pure_host's": 1.036, "wall's_area_in_the_cell_Å2": 83.5, "pure_host's_wall_energy_mJ_per_m2": 292, "bonds_and_charges": {"about": "An ion's neighbours are the counter-ions within 1.27 times the mean of its three shortest bonds.", "in_a_single_domain": {"Al": {"ions_by_number_of_neighbours": {"4": 72}, "shortest_mean_longest_bond_Å": [1.873, 1.891, 1.911], "least_and_most_Bader_charge": [2.5, 2.5]}, "N": {"least_and_most_Bader_charge": [-2.5, -1.87]}, "Ga": {"ions_by_number_of_neighbours": {"4": 36}, "shortest_mean_longest_bond_Å": [1.929, 1.942, 1.961], "least_and_most_Bader_charge": [1.65, 1.67]}}, "within_2.9_Å_of_the_walls": {"Al": {"ions_by_number_of_neighbours": {"4": 31}, "shortest_mean_longest_bond_Å": [1.849, 1.885, 1.924], "least_and_most_Bader_charge": [2.5, 2.51]}, "N": {"least_and_most_Bader_charge": [-2.5, -1.87]}, "Ga": {"ions_by_number_of_neighbours": {"4": 17}, "shortest_mean_longest_bond_Å": [1.896, 1.934, 1.999], "least_and_most_Bader_charge": [1.66, 1.69]}}}}, "gap_on_the_k-mesh,_which_misses_Γ,_in_a_single_domain_and_with_the_walls_eV": {"r²SCAN+rVV10": [4.76, 4.64], "HSE06": [5.6, 5.48]}, "structure_in_r²SCAN+rVV10": {"about": "The atoms within 2.9 Å of the plane where the domains were joined, in Å.", "cell": [[10.097, 0.0, 0.0], [0.0, 8.271, 0.0], [0.017, 2.95, 27.717]], "atoms": ["Al -0.439 2.358 -2.745", "N 2.640 2.360 -2.762", "Ga 4.596 2.374 -2.771", "N 7.763 2.373 -2.766", "Al 2.067 4.121 -2.414", "N 0.178 4.108 -2.381", "Al 7.146 4.128 -2.406", "N 5.263 4.157 -2.445", "Al -0.467 7.696 -1.704", "N 2.684 7.727 -1.730", "Ga 4.616 7.686 -1.731", "N 7.742 7.684 -1.734", "Al 2.064 1.180 -1.423", "N 0.144 1.172 -1.413", "Al 7.171 1.179 -1.437", "N 5.263 1.184 -1.438", "Al -0.443 4.756 -0.728", "N 2.671 4.717 -0.756", "Ga 4.651 4.761 -0.732", "N 7.737 4.746 -0.734", "Ga 2.087 6.486 -0.396", "N 0.096 6.501 -0.374", "Al 7.161 6.488 -0.395", "N 5.249 6.519 -0.351", "Al 0.253 1.784 0.373", "N 2.171 1.721 0.377", "Ga 5.316 1.775 0.401", "N 7.294 1.798 0.337", "Ga 2.767 3.494 0.740", "N -0.342 3.515 0.687", "Al 7.840 3.529 0.715", "N 4.740 3.544 0.769", "Al 0.250 7.102 1.407", "N 2.162 7.124 1.429", "Al 5.337 7.096 1.430", "N 7.245 7.066 1.399", "Al 2.802 0.578 1.724", "N -0.306 0.587 1.697", "Ga 7.857 0.586 1.722", "N 4.696 0.554 1.766", "Ga 0.255 4.141 2.411", "N 2.192 4.111 2.464", "Al 5.349 4.136 2.428", "N 7.246 4.133 2.403", "Ga 2.828 5.911 2.753", "N -0.381 5.940 2.722", "Al 7.831 5.906 2.739", "N 4.775 5.901 2.759"]}, "run_times": ["r²SCAN+rVV10 relaxation of the unit cell, with starts or steps proposed by the learned potential PET-MAD, and its Berry phases (4 atoms): 26 s on 8 vCPUs (AMD EPYC).", "r²SCAN+rVV10 relaxations and elastic bands of a clean wall in the DFT code, with starts or steps proposed by the learned potential PET-MAD (108 atoms): 710 s on 8 vCPUs (AMD EPYC).", "r²SCAN+rVV10 single points, with a search for lower electronic states, 2 runs (108 to 216 atoms): 142 to 652 s each on 8 vCPUs (AMD EPYC).", "r²SCAN+rVV10 relaxations of the alloy's two single domains, in the DFT code, with starts or steps proposed by the learned potential PET-MAD (216 atoms): 297 s on 8 vCPUs (AMD EPYC).", "r²SCAN+rVV10 relaxations of the alloy with the wall at one place, in the DFT code, with starts or steps proposed by the learned potential PET-MAD, 5 runs (216 atoms): 198 to 279 s each on 8 vCPUs (AMD EPYC).", "r²SCAN+rVV10 elastic bands of one step of the wall, in the DFT code, with starts or steps proposed by the learned potential PET-MAD, 3 runs (216 atoms): 1,042 to 1,065 s each on 8 vCPUs (AMD EPYC).", "r²SCAN relaxation of the unit cell, with starts or steps proposed by the learned potential PET-MAD, and its Berry phases (4 atoms): 22 s on 8 vCPUs (AMD EPYC).", "r²SCAN single points, with a search for lower electronic states (216 atoms): 498 s on 8 vCPUs (AMD EPYC).", "PBEsol relaxation of the unit cell, with starts or steps proposed by the learned potential PET-MAD, and its Berry phases (4 atoms): 20 s on 8 vCPUs (AMD EPYC).", "PBEsol single points, with a search for lower electronic states (216 atoms): 373 s on 8 vCPUs (AMD EPYC).", "LDA relaxation of the unit cell, with starts or steps proposed by the learned potential PET-MAD, and its Berry phases (4 atoms): 17 s on 8 vCPUs (AMD EPYC).", "LDA single points, with a search for lower electronic states (216 atoms): 495 s on 8 vCPUs (AMD EPYC).", "HSE06 relaxation of the unit cell, with starts or steps proposed by the learned potential PET-MAD (4 atoms): 19 s on 8 vCPUs (AMD EPYC).", "HSE06 single points, with a search for lower electronic states (216 atoms): 145 s on one H100."]}